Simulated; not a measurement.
{"material": "Zn(0001) on ZrO₂(111) (baddeleyite structure)", "family": "metal films on oxides and halides", "design": {"metal": "Zn(0001)", "substrate": "ZrO2(111)"}, "interface": "Zn(0001) on ZrO₂(111) (baddeleyite structure)", "metal_structure": "hcp", "model": "A clean film on a clean face, at 0 K. It is strained to a common cell with at least six of its atoms to a layer, and never to a smaller one or a multiple of that, even where the two lattices match, so it usually meets the face at many different sites. The work of adhesion is the work to part them, or twice the metal's surface energy if that is less. The contact angle follows from it by the Young–Dupré equation.", "method": "r²SCAN+rVV10 with PAW at 450 eV, in the DFT code. The learned potential PET-MAD searched for the face's reconstruction and the film's placing, and DFT relaxed the lowest that it found, with the ceramic's lower half held and the film's outer layers rigid. There is no dipole correction. The metal's surface energy is for the film's own strain, by r²SCAN+rVV10, with its own PAW datasets and a smooth cutoff centred on 360 eV. The crystal was strained in the plane as the film is, and its planes' spacing was relaxed. A slab of eight such planes, with one cell in the plane and so no room to reconstruct, was relaxed along its normal, and counted from that crystal. Left free, its planes had moved sideways by under 0.5 Å. With no strain that method gives 0.58 J/m², against 0.58 at 450 eV in the DFT code. Each material's crystal, the ceramic's surface energy and an insulator's band edges were calculated once beforehand, and aren't among this design's timed runs. The crystals and edges are from the DFT code, and a surface energy whose method isn't given above is from the DFT code.", "check_against_measurements": {"summary": "The work of adhesion was compared with published wetting, mostly read at second hand (Harding 1970, Ogino 1973, Li 1992, Gladkikh 2015, and others). Nearly all is of liquid drops, whose works were divided by 0.78, the median ratio of the liquids' measured tensions to the calculated surface energies. On 46 pairs, changes were 0.73 J/m² off, against 0.84 for predicting none, but changes of substrate alone were no better than predicting none, and Fe, Co and Ni on silica came out about 1 J/m² too low. So the least change is supported only for a change of metal. A single contact angle, fitted to all pairs, does better, at 0.60. Pairs that reacted in the laboratory were left out, though some are allowed here, such as Ti on MgO. The angle was not scored, and the height and the barrier are unchecked. Three pairs that were found later, on Y₂O₃ and BaTiO₃, were missed by 0.4 to 0.6 J/m², and leave those figures nearly as they are. Only 16 of the listed crystals were compared, so the rest are unchecked, as are films of Sb, Bi and compounds.", "properties": {"work of adhesion": {"bar": "missed, with an error in a change of 0.73 J/m² where at most 0.45 was allowed, and 73% of signs right where 80% were needed", "least_change_taken_as_resolved": "0.8 J/m²"}}, "failed": {"a work of adhesion's change between two substrates": "an error in a change of 0.68 J/m², against a bar of 0.45 and 0.60 for predicting no change"}}, "caution": "Some of these results are doubtful; see the notes after them.", "work_of_adhesion_J_per_m2": 0.56, "work_to_part_J_per_m2": 0.56, "work_to_part_before_sides_relax_J_per_m2": 0.72, "work_to_part_by_PET_MAD_J_per_m2": 0.27, "given_back_as_sides_relax_J_per_m2": {"film": 0.07, "ceramic": 0.09}, "contact_angle_degrees": 104, "metal_surface_energy_J_per_m2": 0.74, "ceramic_surface_energy_mean_of_both_faces_J_per_m2": 1.57, "first_layer_above_highest_ceramic_atom_angstrom": 2.1, "first_layer_to_nearest_ceramic_atom": {"Zn–O": {"least_angstrom": 2.02, "mean_angstrom": 2.86, "film_atoms": 23, "film_atoms_near_the_least": 7, "near_means_within_angstrom": 0.35}, "Zn–Zr": {"least_angstrom": 3.21, "mean_angstrom": 3.53, "film_atoms": 23, "film_atoms_near_the_least": 15, "near_means_within_angstrom": 0.35}}, "in_the_top_angstrom_of_a_cell_of_the_bare_face": "4 O and 1 Zr", "area_angstrom2": 148.3, "film_principal_strains": [0.0633, 0.0217], "angle_as_laid_between_film_shortest_in_plane_bond_and_face_shortest_repeat_degrees": 18.4, "k_mesh": [4, 2, 1], "electron_barrier_with_HSE06_edges_eV": 1.21, "ceramic_HSE06_gap_on_its_mesh_eV": 5.23, "barrier_range_over_the_middle_atoms_eV": 0.88, "barrier_definition": "The bulk's HSE06 conduction edge, lined up on the electrostatic potential at the slab's middle atoms, less the slab's r²SCAN+rVV10 Fermi level. The range is the span of those atoms' line-ups. That span is between single sites of a thin, relaxed slab, and isn't the mean's error. In 173 test designs the innermost atoms alone moved the mean by at most about 0.25 eV.", "bulk_HSE06_and_r2SCAN_edges_seconds_on_16_CPUs": 103, "crystals": ["ZrO₂ is indexed in P21/c, with a = 5.131 Å, b = 5.232 Å, c = 5.290 Å, β = 99.2°, as DFT relaxed it."], "structure_relaxed_by_PET_MAD": {"cell_angstrom": [[7.328, 0.0, 0.0], [-2.103, 20.23, 0.0], [0.0, 0.0, 28.105]], "elements": ["O", "O", "O", "O", "O", "O", "O", "O", "O", "O", "O", "O", "Zr", "Zr", "Zr", "Zr", "Zr", "Zr", "Zr", "Zr", "Zr", "Zr", "Zr", "Zr", "O", "O", "O", "O", "O", "O", "O", "O", "O", "O", "O", "O", "O", "O", "O", "O", "O", "O", "O", "O", "O", "O", "O", "O", "Zr", "Zr", "Zr", "Zr", "Zr", "Zr", "Zr", "Zr", "Zr", "Zr", "Zr", "Zr", "O", "O", "O", "O", "O", "O", "O", "O", "O", "O", "O", "O", "O", "O", "O", "O", "O", "O", "O", "O", "O", "O", "O", "O", "Zr", "Zr", "Zr", "Zr", "Zr", "Zr", "Zr", "Zr", "Zr", "Zr", "Zr", "Zr", "O", "O", "O", "O", "O", "O", "O", "O", "O", "O", "O", "O", "Zn", "Zn", "Zn", "Zn", "Zn", "Zn", "Zn", "Zn", "Zn", "Zn", "Zn", "Zn", "Zn", "Zn", "Zn", "Zn", "Zn", "Zn", "Zn", "Zn", "Zn", "Zn", "Zn", "Zn", "Zn", "Zn", "Zn", "Zn", "Zn", "Zn", "Zn", "Zn", "Zn", "Zn", "Zn", "Zn", "Zn", "Zn", "Zn", "Zn", "Zn", "Zn", "Zn", "Zn", "Zn", "Zn", "Zn", "Zn", "Zn", "Zn", "Zn", "Zn", "Zn", "Zn", "Zn", "Zn", "Zn", "Zn", "Zn", "Zn", "Zn", "Zn", "Zn", "Zn", "Zn", "Zn", "Zn", "Zn", "Zn", "Zn", "Zn", "Zn", "Zn", "Zn", "Zn", "Zn", "Zn", "Zn", "Zn", "Zn", "Zn", "Zn", "Zn", "Zn", "Zn", "Zn", "Zn", "Zn", "Zn", "Zn", "Zn", "Zn"], "positions_angstrom": [[3.321, 3.567, 5.5], [0.177, 10.31, 5.5], [4.361, 17.054, 5.5], [6.253, 2.902, 5.769], [3.109, 9.646, 5.769], [-0.035, 16.389, 5.769], [1.007, 5.459, 5.839], [5.191, 12.203, 5.839], [2.047, 18.946, 5.839], [4.826, 6.27, 6.024], [1.682, 13.013, 6.024], [-1.461, 19.757, 6.024], [2.987, 5.273, 6.437], [-0.157, 12.016, 6.437], [4.027, 18.76, 6.437], [6.577, 4.881, 6.503], [3.433, 11.625, 6.503], [0.289, 18.368, 6.503], [4.346, 2.312, 6.693], [1.203, 9.055, 6.693], [5.387, 15.798, 6.693], [0.361, 1.599, 6.773], [4.546, 8.342, 6.773], [1.402, 15.086, 6.773], [5.783, 0.697, 7.093], [2.639, 7.441, 7.093], [-0.505, 14.184, 7.093], [2.43, 1.574, 7.156], [-0.713, 8.318, 7.156], [3.471, 15.061, 7.156], [4.626, 4.116, 7.619], [1.482, 10.86, 7.619], [-1.661, 17.603, 7.619], [0.308, 3.471, 7.751], [4.493, 10.214, 7.751], [1.349, 16.958, 7.751], [-0.534, 5.826, 8.326], [3.65, 12.57, 8.326], [0.506, 19.313, 8.326], [2.45, 5.175, 8.499], [-0.694, 11.918, 8.499], [3.491, 18.662, 8.499], [0.43, 0.945, 8.73], [4.614, 7.689, 8.73], [1.47, 14.432, 8.73], [4.364, 1.859, 8.908], [1.22, 8.602, 8.908], [5.405, 15.346, 8.908], [2.452, 0.882, 9.282], [-0.692, 7.625, 9.282], [3.492, 14.368, 9.282], [5.877, 0.402, 9.359], [2.733, 7.146, 9.359], [-0.41, 13.889, 9.359], [0.571, 4.445, 9.516], [4.755, 11.188, 9.516], [1.612, 17.932, 9.516], [4.012, 3.967, 9.628], [0.872, 10.71, 9.631], [5.054, 17.453, 9.628], [2.147, 2.989, 10.003], [6.331, 9.724, 9.999], [3.192, 16.478, 10.0], [6.024, 3.914, 10.212], [2.893, 10.632, 10.196], [-0.253, 17.396, 10.207], [0.853, 6.395, 10.395], [5.056, 13.145, 10.39], [1.895, 19.893, 10.399], [3.818, 5.761, 10.588], [0.71, 12.519, 10.562], [4.847, 19.248, 10.59], [6.184, 1.393, 11.164], [2.995, 8.11, 11.174], [-0.098, 14.876, 11.182], [1.824, 0.755, 11.289], [6.035, 7.498, 11.313], [2.894, 14.248, 11.295], [4.022, 3.259, 11.794], [0.888, 10.046, 11.77], [5.082, 16.78, 11.771], [0.682, 4.135, 11.838], [4.879, 10.877, 11.815], [1.735, 17.626, 11.835], [6.076, 3.221, 12.17], [2.952, 9.966, 12.162], [-0.196, 16.704, 12.164], [2.119, 2.582, 12.185], [6.314, 9.338, 12.177], [3.191, 16.069, 12.176], [5.15, 20.177, 12.392], [4.086, 6.713, 12.393], [0.973, 13.409, 12.39], [0.278, 6.269, 12.421], [4.546, 13.004, 12.421], [1.332, 19.754, 12.423], [5.775, 5.332, 12.77], [2.683, 12.068, 12.775], [-0.502, 18.812, 12.766], [2.267, 6.139, 13.091], [-0.812, 12.838, 13.006], [3.321, 19.703, 13.092], [0.256, 1.915, 13.161], [4.455, 8.658, 13.12], [1.346, 15.411, 13.177], [3.09, 1.229, 13.436], [0.112, 8.039, 13.409], [4.275, 14.754, 13.383], [5.393, 21.969, 15.287], [7.486, 23.683, 15.815], [7.149, 26.165, 15.153], [6.148, 29.067, 15.114], [5.535, 31.584, 15.684], [4.924, 34.206, 15.83], [4.332, 36.89, 15.767], [3.786, 39.572, 15.719], [10.251, 22.832, 15.75], [9.587, 25.407, 15.774], [9.015, 28.07, 15.666], [8.152, 30.639, 15.706], [7.509, 33.316, 15.774], [6.821, 36.034, 15.25], [6.417, 38.629, 15.727], [8.096, 21.102, 15.466], [4.931, 24.658, 15.617], [4.219, 27.19, 15.869], [10.872, 29.913, 15.807], [10.149, 32.443, 15.81], [9.686, 35.09, 15.374], [9.01, 37.632, 15.741], [8.593, 40.251, 15.222], [6.41, 20.752, 17.962], [8.522, 22.464, 17.908], [7.836, 25.184, 17.997], [7.1, 27.754, 17.415], [6.638, 30.382, 18.019], [6.039, 33.06, 18.061], [5.465, 35.705, 17.995], [4.865, 38.351, 17.959], [11.154, 21.568, 17.935], [10.573, 24.253, 18.006], [9.846, 26.902, 18.088], [9.218, 29.494, 17.973], [8.629, 32.163, 18.009], [8.066, 34.882, 17.785], [7.48, 37.466, 18.01], [6.963, 40.103, 17.925], [5.822, 23.35, 17.914], [5.255, 25.996, 18.046], [4.646, 28.67, 17.98], [4.0, 31.302, 18.03], [3.345, 33.941, 17.993], [10.118, 36.553, 17.984], [9.538, 39.208, 17.935], [5.303, 21.926, 20.234], [7.351, 23.686, 20.234], [6.758, 26.324, 20.234], [6.165, 28.963, 20.234], [5.572, 31.602, 20.234], [4.979, 34.24, 20.234], [4.386, 36.879, 20.234], [3.793, 39.518, 20.234], [9.991, 22.806, 20.234], [9.398, 25.445, 20.234], [8.805, 28.083, 20.234], [8.212, 30.722, 20.234], [7.619, 33.361, 20.234], [7.026, 36.0, 20.234], [6.433, 38.638, 20.234], [7.944, 21.047, 20.234], [4.71, 24.565, 20.234], [4.117, 27.204, 20.234], [10.852, 29.843, 20.234], [10.26, 32.481, 20.234], [9.667, 35.12, 20.234], [9.074, 37.759, 20.234], [8.481, 40.398, 20.234], [6.381, 20.754, 22.605], [8.428, 22.513, 22.605], [7.835, 25.152, 22.605], [7.242, 27.79, 22.605], [6.65, 30.429, 22.605], [6.057, 33.068, 22.605], [5.464, 35.706, 22.605], [4.871, 38.345, 22.605], [11.069, 21.633, 22.605], [10.476, 24.272, 22.605], [9.883, 26.911, 22.605], [9.29, 29.549, 22.605], [8.697, 32.188, 22.605], [8.104, 34.827, 22.605], [7.511, 37.466, 22.605], [6.918, 40.104, 22.605], [5.788, 23.392, 22.605], [5.195, 26.031, 22.605], [4.602, 28.67, 22.605], [4.009, 31.309, 22.605], [3.416, 33.947, 22.605], [10.151, 36.586, 22.605], [9.558, 39.225, 22.605]]}, "structure_relaxed_by_DFT": {"cell_angstrom": [[7.328, 0.0, 0.0], [-2.103, 20.23, 0.0], [0.0, 0.0, 28.105]], "elements": ["O", "O", "O", "O", "O", "O", "O", "O", "O", "O", "O", "O", "Zr", "Zr", "Zr", "Zr", "Zr", "Zr", "Zr", "Zr", "Zr", "Zr", "Zr", "Zr", "O", "O", "O", "O", "O", "O", "O", "O", "O", "O", "O", "O", "O", "O", "O", "O", "O", "O", "O", "O", "O", "O", "O", "O", "Zr", "Zr", "Zr", "Zr", "Zr", "Zr", "Zr", "Zr", "Zr", "Zr", "Zr", "Zr", "O", "O", "O", "O", "O", "O", "O", "O", "O", "O", "O", "O", "O", "O", "O", "O", "O", "O", "O", "O", "O", "O", "O", "O", "Zr", "Zr", "Zr", "Zr", "Zr", "Zr", "Zr", "Zr", "Zr", "Zr", "Zr", "Zr", "O", "O", "O", "O", "O", "O", "O", "O", "O", "O", "O", "O", "Zn", "Zn", "Zn", "Zn", "Zn", "Zn", "Zn", "Zn", "Zn", "Zn", "Zn", "Zn", "Zn", "Zn", "Zn", "Zn", "Zn", "Zn", "Zn", "Zn", "Zn", "Zn", "Zn", "Zn", "Zn", "Zn", "Zn", "Zn", "Zn", "Zn", "Zn", "Zn", "Zn", "Zn", "Zn", "Zn", "Zn", "Zn", "Zn", "Zn", "Zn", "Zn", "Zn", "Zn", "Zn", "Zn", "Zn", "Zn", "Zn", "Zn", "Zn", "Zn", "Zn", "Zn", "Zn", "Zn", "Zn", "Zn", "Zn", "Zn", "Zn", "Zn", "Zn", "Zn", "Zn", "Zn", "Zn", "Zn", "Zn", "Zn", "Zn", "Zn", "Zn", "Zn", "Zn", "Zn", "Zn", "Zn", "Zn", "Zn", "Zn", "Zn", "Zn", "Zn", "Zn", "Zn", "Zn", "Zn", "Zn", "Zn", "Zn", "Zn"], "positions_angstrom": [[3.321, 3.567, 5.5], [0.177, 10.31, 5.5], [4.361, 17.054, 5.5], [6.253, 2.902, 5.769], [3.109, 9.646, 5.769], [-0.035, 16.389, 5.769], [1.007, 5.459, 5.839], [5.191, 12.203, 5.839], [2.047, 18.946, 5.839], [4.826, 6.27, 6.024], [1.682, 13.013, 6.024], [-1.461, 19.757, 6.024], [2.987, 5.273, 6.437], [-0.157, 12.016, 6.437], [4.027, 18.76, 6.437], [6.577, 4.881, 6.503], [3.433, 11.625, 6.503], [0.289, 18.368, 6.503], [4.346, 2.312, 6.693], [1.203, 9.055, 6.693], [5.387, 15.798, 6.693], [0.361, 1.599, 6.773], [4.546, 8.342, 6.773], [1.402, 15.086, 6.773], [5.783, 0.697, 7.093], [2.639, 7.441, 7.093], [-0.505, 14.184, 7.093], [2.43, 1.574, 7.156], [-0.713, 8.318, 7.156], [3.471, 15.061, 7.156], [4.626, 4.116, 7.619], [1.482, 10.86, 7.619], [-1.661, 17.603, 7.619], [0.308, 3.471, 7.751], [4.493, 10.214, 7.751], [1.349, 16.958, 7.751], [-0.534, 5.826, 8.326], [3.65, 12.57, 8.326], [0.506, 19.313, 8.326], [2.45, 5.175, 8.499], [-0.694, 11.918, 8.499], [3.491, 18.662, 8.499], [0.43, 0.945, 8.73], [4.614, 7.689, 8.73], [1.47, 14.432, 8.73], [4.364, 1.859, 8.908], [1.22, 8.602, 8.908], [5.405, 15.346, 8.908], [2.452, 0.882, 9.282], [-0.692, 7.625, 9.282], [3.492, 14.368, 9.282], [5.877, 0.402, 9.359], [2.733, 7.146, 9.359], [-0.41, 13.889, 9.359], [0.571, 4.445, 9.516], [4.755, 11.188, 9.516], [1.612, 17.932, 9.516], [4.017, 3.966, 9.648], [0.877, 10.709, 9.653], [5.065, 17.452, 9.65], [2.142, 2.992, 9.991], [6.33, 9.726, 9.987], [3.188, 16.479, 9.987], [6.023, 3.909, 10.18], [2.896, 10.62, 10.166], [-0.251, 17.393, 10.179], [0.854, 6.394, 10.374], [5.054, 13.147, 10.37], [1.896, 19.894, 10.379], [3.827, 5.76, 10.573], [0.726, 12.522, 10.541], [4.856, 19.25, 10.572], [6.192, 1.4, 11.129], [2.985, 8.107, 11.151], [-0.087, 14.886, 11.147], [1.84, 0.763, 11.271], [6.052, 7.497, 11.291], [2.909, 14.247, 11.273], [4.029, 3.232, 11.76], [0.896, 10.03, 11.747], [5.092, 16.76, 11.744], [0.67, 4.129, 11.802], [4.876, 10.879, 11.779], [1.734, 17.632, 11.802], [6.08, 3.221, 12.166], [2.962, 9.967, 12.157], [-0.183, 16.706, 12.169], [2.121, 2.595, 12.194], [6.318, 9.337, 12.185], [3.19, 16.076, 12.173], [5.157, 20.184, 12.38], [4.082, 6.706, 12.392], [0.989, 13.422, 12.38], [0.284, 6.269, 12.413], [4.542, 13.006, 12.421], [1.331, 19.758, 12.417], [5.762, 5.321, 12.722], [2.67, 12.06, 12.726], [-0.512, 18.807, 12.715], [2.259, 6.126, 13.032], [-0.808, 12.863, 12.945], [3.319, 19.731, 13.046], [0.245, 1.915, 13.134], [4.454, 8.663, 13.072], [1.35, 15.418, 13.138], [3.069, 1.222, 13.424], [0.095, 8.028, 13.396], [4.25, 14.749, 13.364], [5.374, 21.945, 15.293], [7.467, 23.685, 15.661], [7.034, 26.23, 15.227], [6.213, 28.941, 15.175], [5.536, 31.519, 15.591], [4.912, 34.154, 15.644], [4.358, 36.839, 15.6], [3.794, 39.504, 15.578], [10.179, 22.796, 15.591], [9.523, 25.38, 15.608], [8.858, 28.058, 15.626], [8.164, 30.668, 15.59], [7.507, 33.319, 15.664], [6.893, 35.962, 15.279], [6.435, 38.596, 15.596], [8.032, 21.031, 15.436], [4.88, 24.628, 15.568], [4.122, 27.156, 15.702], [10.836, 29.863, 15.66], [10.174, 32.41, 15.673], [9.663, 35.065, 15.375], [9.053, 37.665, 15.617], [8.57, 40.286, 15.217], [6.407, 20.732, 17.822], [8.504, 22.451, 17.773], [7.846, 25.146, 17.84], [7.209, 27.762, 17.747], [6.638, 30.39, 17.871], [6.026, 33.032, 17.898], [5.481, 35.679, 17.831], [4.866, 38.33, 17.818], [11.139, 21.568, 17.806], [10.537, 24.24, 17.85], [9.891, 26.872, 17.931], [9.273, 29.507, 17.848], [8.643, 32.154, 17.865], [8.084, 34.83, 17.782], [7.497, 37.443, 17.852], [6.958, 40.083, 17.812], [5.819, 23.343, 17.803], [5.236, 25.993, 17.881], [4.652, 28.651, 17.779], [3.999, 31.291, 17.891], [3.38, 33.934, 17.844], [10.14, 36.543, 17.832], [9.543, 39.196, 17.802], [5.312, 21.898, 20.073], [7.359, 23.657, 20.073], [6.766, 26.295, 20.073], [6.173, 28.934, 20.073], [5.58, 31.573, 20.073], [4.987, 34.212, 20.073], [4.394, 36.85, 20.073], [3.801, 39.489, 20.073], [10.0, 22.777, 20.073], [9.407, 25.416, 20.073], [8.814, 28.054, 20.073], [8.221, 30.693, 20.073], [7.628, 33.332, 20.073], [7.035, 35.971, 20.073], [6.442, 38.61, 20.073], [7.952, 21.018, 20.073], [4.719, 24.536, 20.073], [4.126, 27.175, 20.073], [10.861, 29.814, 20.073], [10.268, 32.452, 20.073], [9.675, 35.091, 20.073], [9.082, 37.73, 20.073], [8.489, 40.369, 20.073], [6.39, 20.725, 22.443], [8.437, 22.484, 22.443], [7.844, 25.123, 22.443], [7.251, 27.761, 22.443], [6.658, 30.4, 22.443], [6.065, 33.039, 22.443], [5.472, 35.678, 22.443], [4.879, 38.316, 22.443], [11.077, 21.604, 22.443], [10.484, 24.243, 22.443], [9.891, 26.882, 22.443], [9.298, 29.52, 22.443], [8.705, 32.159, 22.443], [8.113, 34.798, 22.443], [7.52, 37.437, 22.443], [6.927, 40.076, 22.443], [5.796, 23.364, 22.443], [5.204, 26.002, 22.443], [4.611, 28.641, 22.443], [4.018, 31.28, 22.443], [3.425, 33.918, 22.443], [10.16, 36.557, 22.443], [9.567, 39.196, 22.443]]}, "notes_on_the_results": {"warnings": ["To fit the cell, the film's area is enlarged by over 5%. The metal's surface energy is that strained film's. The comparison with measurements used unstrained ones, so it doesn't test this one.", "The work to part, the contact angle and any cap on the work of adhesion are the strained film's too. A thick film or a drop would shed the strain, and its values would need a less strained cell."]}, "run_times": ["search of a film's placings with PET-MAD (200 atoms): 238 s on 16 vCPUs (AMD EPYC).", "r²SCAN+rVV10 relaxation of a slab (200 atoms): 1,102 s on 60 vCPUs (Intel Xeon).", "r²SCAN+rVV10 relaxation of a slab, 4 runs (92 to 108 atoms): 59 to 620 s each on 16 vCPUs (AMD EPYC, Intel Xeon).", "r²SCAN+rVV10 levels of a slab (200 atoms): 89 s on 60 vCPUs (AMD EPYC).", "r²SCAN+rVV10 relaxation of a metal's crystal and slab, 4 runs (2 to 8 atoms): 11 to 95 s each on 16 vCPUs (AMD EPYC, Intel Xeon)."]}